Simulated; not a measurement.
{"subject": "Diffusion of one Cu adatom on one layer of pseudomorphic Cu on Ru(0001)", "series": ["Adatoms on one layer of pseudomorphic Cu on Ru(0001), in which the adatom changes", "Cu adatoms on Ru(0001), with a pseudomorphic cap beneath them, in which the cap changes"], "substrate": "The cell has Cu₁₆Ru₄₈ and one adatom, in 10.79 × 10.79 Å at 60°, and is 21.9 Å high. It was cut from the hcp crystal (a = 2.697 Å in r²SCAN+rVV10, and r²SCAN+rVV10's c/a of 1.577), with close-packed rows along x, and its lowest 32 atoms are held. The added element's arrangement is a chosen model, begun on the sites that continue the metal's own stacking, and wasn't compared with others, such as mixed, clustered or misfitted ones. The clean slab was relaxed in each semilocal method, also from one random shake, which found nothing lower by over 0.02 eV. No other reconstruction was tried, whatever the real face does.", "method": {"r²SCAN+rVV10": "Plane-wave PAW in the DFT code, with a cutoff of 450 eV (the middle of a smooth one), 3 × 3 k-points centred on Γ, Gaussian smearing of 0.15 eV extrapolated to zero, and a dipole correction. Sites and saddles were run without spin, unless a test of each found a lower magnetic state. Each site and saddle is converged to 0.03 eV/Å on DFT's own forces, and each saddle's DFT curvature along its path is negative or nearly zero, unless a doubt says otherwise. Forces had an SCF tolerance of 1e-6 eV an atom, which is looser than the default. Each energy had the default, and the program's search for lower electronic states.", "PBEsol": "Converged in the same way at its own lattice constant (-0.2%), with a cutoff of 420 eV. Its points began at r²SCAN+rVV10's, and it had no search of its own for other sites or paths.", "RPBE": "Converged in the same way at its own lattice constant (+1.4%), with a cutoff of 420 eV. Its points began at r²SCAN+rVV10's, and it had no search of its own for other sites or paths.", "search": "The learned potential PET-MAD-S v1.6.0 and then PET-OMAD-S v1.0.0, corrected to this case's 11 r²SCAN+rVV10 points, proposed the structures. From 6 unlike places it found 2 sites and traced 1 path between sites, and 4 exchanges with one surface atom, of which DFT followed the lowest if it came within about 0.6 eV of the hops. Every energy here is DFT's, but which sites a saddle joins, and the stability of each point in other directions, rest on that corrected potential. An exchange that DFT didn't follow can still end far below the adatom's lowest site.", "left_out": "The energies have no zero-point or thermal part, and no spin–orbit coupling. The cell is neutral, and the surface has no defects but those named."}, "known_errors": ["No measurement on a strained, capped, alloyed or partly covered metal was compared. Against 87 measured barriers on flat faces, mostly of metals, r²SCAN+rVV10's median error is 26% (0.08 eV), more often too high than too low, which misses our mark of 20%. Between cases that share an adatom or a substrate and differ by over 0.1 eV, it has the right order in 169 of 186 pairs, with a mean error of 47% of the mean difference. The measurements have errors too, and those of different laboratories sometimes differ severalfold. On the 67 that all three have, the median errors are 25% in r²SCAN+rVV10, 26% in PBEsol and 19% in RPBE.", "Against 26 measured adsorption energies of metal atoms, nearly all on metals, r²SCAN+rVV10's median error is 26% (0.53 eV; always guessing the measured median gives 15%), and it binds too strongly in 21. That misses our mark of 10%.", "A harder search from other starts, begun on another potential, was made for 24 random cases of this sort. It changed none of 31 barriers by over 0.03 eV, and 2 more had a value in only one of the searches. Rearranged structures are only met by chance, and it met one over 0.1 eV below the usual search's lowest in 1 of those cases. In one its lowest site was 1.6 eV (20%) higher.", "In 15 random cases on flat metals, two more layers with a finer k-mesh and more vacuum changed barriers by a mean of 0.01 eV (2% of their mean size) and at most 0.03 eV, and adsorption energies by a mean of 0.04 eV (1% or less of their mean size) and at most 0.14 eV. In 1 case the larger cell gave no barrier. In one more the two cells' lowest sites were unlike structures, 2.8 eV apart.", "In 11 random cases on flat metals, a wider cell changed barriers by a mean of 0.01 eV (3% of their mean size) and at most 0.07 eV, and adsorption energies by a mean of 0.04 eV (1% of their mean size) and at most 0.11 eV. In one more the two cells' lowest sites were unlike structures, 1.1 eV apart."], "meanings": "An adsorption energy is from the clean slab and the free atom, and is negative where the atom binds. A barrier for hopping is the highest saddle on the lowest route that was found from the adatom's lowest site to a copy of it, less that site's energy. A structure counts as rearranged, and not as a site, if an atom of the slab has left its place, or if the adatom lies over 2 Å below where it would touch the slab from above (by covalent radii).", "energies_eV": {"barrier for hopping, in the easiest direction": {"r²SCAN+rVV10": 0.085, "PBEsol": 0.088, "RPBE": 0.08}, "adsorption energy": {"r²SCAN+rVV10": -3.252, "PBEsol": -3.189, "RPBE": -2.376}}, "agreement_between_methods": ["The barrier for hopping spans 0.008 eV among these 3 methods, or 9% of their mean size.", "The adsorption energy spans 0.876 eV among these 3 methods, or 30% of their mean size.", "They agree on the sign of each energy that more than one of them gives."], "rates_per_second": {"about": "At 25, 100, 250 and 400 °C, for crossing one copy of that saddle from the site that its barrier counts from, by transition-state theory with no tunnelling or recrossing. Every method takes r²SCAN+rVV10's prefactors, which treat the adatom alone, on a held slab, as a quantum harmonic oscillator. The prefactors haven't been checked against measurements, and an error of 0.1 eV in a barrier changes a rate 49-fold at 25 °C and 5.6-fold at 400 °C.", "hopping, in the easiest direction": {"prefactor": "2.2e12, 2.2e12, 2.2e12, 2.2e12 (from vibrations of 3.1, 3.1 and 5.3 THz at the site, and 4.3 and 5.4 THz across the saddle)", "note": "The barrier is under 3 kT from 100 °C in r²SCAN+rVV10, PBEsol and RPBE. The motion is then no longer by separate hops, and the rate is only a scale.", "r²SCAN+rVV10": "8.1e10, 1.6e11, 3.4e11, 5.1e11", "PBEsol": "7.2e10, 1.4e11, 3.2e11, 4.9e11", "RPBE": "9.9e10, 1.8e11, 3.8e11, 5.6e11", "fastest_over_slowest": "1.4, 1.3, 1.2, 1.1"}}, "routes_in_r²SCAN+rVV10": {"barrier for hopping, in the easiest direction": "Routes of this height span the whole plane. On the corrected potential one of them has 2 moves, of 1.6 and 1.6 Å, and advances by (1.4, -2.3) Å."}, "sites_and_saddles_in_r²SCAN+rVV10": {"lowest site": {"place": "an fcc hollow (above no atom of the second layer)", "nearest_neighbours_A": "3 Cu at 2.35", "height_over_the_clean_slab's_outermost_atom_A": 1.71, "most_displaced_atom_of_the_slab": "Cu, by 0.07 Å", "adatom's_Bader_charge_e": -0.04, "adatom's_Hirshfeld_moment_muB": 0.0, "change_in_the_work_function_eV": -0.16, "atoms_around_the_adatom_A": "Cu 0.00 0.00 0.00; Cu 1.41 0.81 -1.69; Cu -1.41 0.81 -1.69; Cu 0.00 -1.62 -1.69; Cu 2.68 -1.55 -1.68; Cu 0.00 3.09 -1.68; Cu -2.68 -1.55 -1.68; Ru 1.35 -0.78 -3.80; Ru 0.00 1.56 -3.81; Ru -1.35 -0.78 -3.81"}, "saddle of the hop": {"energy_over_the_lowest_site_eV": 0.085, "place": "a bridge", "nearest_neighbours_A": "2 Cu at 2.29, 1 Cu at 2.68", "height_over_the_clean_slab's_outermost_atom_A": 1.69, "most_displaced_atom_of_the_slab": "Cu, by 0.17 Å", "adatom's_Bader_charge_e": -0.03, "adatom's_Hirshfeld_moment_muB": 0.0, "change_in_the_work_function_eV": -0.14, "adatom's_rough_share_of_the_motion_along_the_path": 0.98, "atoms_around_the_adatom_A": "Cu 0.00 0.00 0.00; Cu 0.70 1.35 -1.71; Cu -0.82 -1.28 -1.71; Cu 1.86 -1.07 -1.61; Cu -1.95 1.13 -1.62; Ru 0.62 -0.36 -3.79; Cu 3.33 1.21 -1.68; Cu 0.61 -3.49 -1.68; Cu -3.44 -1.14 -1.68; Cu -0.73 3.55 -1.68"}, "other site 1": {"energy_over_the_lowest_site_eV": 0.032, "place": "an hcp hollow (above an atom of the second layer)", "nearest_neighbours_A": "3 Cu at 2.35", "height_over_the_clean_slab's_outermost_atom_A": 1.71, "most_displaced_atom_of_the_slab": "Cu, by 0.07 Å", "adatom's_Bader_charge_e": -0.03, "adatom's_Hirshfeld_moment_muB": 0.0, "change_in_the_work_function_eV": -0.15, "atoms_around_the_adatom_A": "Cu 0.00 0.00 0.00; Cu 1.40 -0.81 -1.70; Cu -1.41 -0.81 -1.70; Cu 0.00 1.62 -1.70; Cu 2.68 1.55 -1.69; Cu 0.00 -3.09 -1.69; Cu -2.68 1.55 -1.69; Ru 0.00 0.00 -3.81"}}, "clean_surface": {"work_function_eV": {"r²SCAN+rVV10": 4.68, "PBEsol": 4.7, "RPBE": 4.39}, "top_layer's_d_band_centre_from_the_Fermi_level_eV": {"r²SCAN+rVV10": {"Cu": -2.45}}}, "free_atom": {"moment_muB": {"r²SCAN+rVV10": 1.0, "PBEsol": 1.0, "RPBE": 1.0}}, "run_times": ["r²SCAN+rVV10 relaxation of a bulk metal in the DFT code (2 atoms): 12 s on 8 vCPUs (AMD EPYC).", "r²SCAN+rVV10 relaxation of a clean slab (64 atoms): 376 s on 16 vCPUs (AMD EPYC).", "search for sites and paths on the learned potential PET-MAD-S v1.6.0 (65 atoms): 245 s on 8 vCPUs (AMD EPYC).", "r²SCAN+rVV10 single points that steer the search in the DFT code, 2 runs (65 atoms): 99 to 213 s each on 16 vCPUs (Intel Xeon).", "search for sites and paths on the learned potential PET-OMAD-S v1.0.0, corrected to the DFT points so far, 3 runs (65 atoms): 118 to 356 s each on 8 vCPUs (AMD EPYC).", "r²SCAN+rVV10 points that settle a minimum, and its search for lower states, in the DFT code, 2 runs (65 atoms): 397 to 414 s each on 16 vCPUs (AMD EPYC, Intel Xeon).", "r²SCAN+rVV10 points that settle a saddle, and its search for lower states, in the DFT code (65 atoms): 569 s on 16 vCPUs (AMD EPYC).", "r²SCAN+rVV10 single point of a clean slab, with the search for lower states, in the DFT code (64 atoms): 408 s on 16 vCPUs (AMD EPYC).", "r²SCAN+rVV10 states of a free atom in the DFT code (1 atoms): 31 s on 8 vCPUs (AMD EPYC).", "r²SCAN+rVV10 single points for the adatom's vibrations in the DFT code, 2 runs (65 atoms): 165 to 392 s each on 16 vCPUs (AMD EPYC, Intel Xeon).", "PBEsol relaxation of a bulk metal in the DFT code (2 atoms): 8 s on 8 vCPUs (AMD EPYC).", "PBEsol relaxation of a clean slab, 2 runs (64 atoms): 15 to 190 s each on 16 vCPUs (AMD EPYC).", "PBEsol single point of a clean slab, with the search for lower states, in the DFT code (64 atoms): 226 s on 16 vCPUs (AMD EPYC).", "PBEsol states of a free atom in the DFT code (1 atoms): 11 s on 8 vCPUs (AMD EPYC).", "PBEsol points that settle a minimum, and its search for lower states, in the DFT code, 2 runs (65 atoms): 173 to 574 s each on 16 vCPUs (AMD EPYC, Intel Xeon).", "PBEsol points that settle a saddle, and its search for lower states, in the DFT code (65 atoms): 422 s on 16 vCPUs (Intel Xeon).", "RPBE relaxation of a bulk metal in the DFT code (2 atoms): 8 s on 8 vCPUs (AMD EPYC).", "RPBE relaxation of a clean slab, 2 runs (64 atoms): 28 to 202 s each on 16 vCPUs (AMD EPYC).", "RPBE single point of a clean slab, with the search for lower states, in the DFT code (64 atoms): 205 s on 16 vCPUs (AMD EPYC).", "RPBE states of a free atom in the DFT code (1 atoms): 11 s on 8 vCPUs (AMD EPYC).", "RPBE points that settle a minimum, and its search for lower states, in the DFT code, 2 runs (65 atoms): 244 to 306 s each on 16 vCPUs (Intel Xeon).", "RPBE points that settle a saddle, and its search for lower states, in the DFT code (65 atoms): 282 s on 16 vCPUs (Intel Xeon)."]}